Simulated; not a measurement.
{"formula": "Ca11Sb10", "space_group": "I4/mmm", "property": "band gap", "method": {"name": "HSE06, without phonons or spin–orbit coupling", "program": "dft", "known_error": "In our tests HSE06 closed several narrow gaps, of up to 0.3 eV, and an optical one of 0.75 eV. A zero can also be false where the real crystal has a lower symmetry."}, "notes": ["The remaining notes are on the crystal's structure and ground state.", "A real form can lie above another if it is made at high pressure or temperature. DFT can also misrank two forms, as r²SCAN puts rutile above anatase, and hcp Co above bcc."], "caution": "The crystal's structure or ground state is in some doubt; see the notes after the results.", "values": {"band_gap_eV": 0.0, "band_gap_with_spin_orbit_eV": null}, "structure": {"cell": {"a": 11.94, "c": 17.297}, "sites": [["Ca", "4e", 0, 0, 0.3359], ["Ca", "8h", 0.1644, 0.1644, 0], ["Ca", "16n", 0, 0.2517, 0.189], ["Ca", "16n", 0, 0.3389, 0.3965], ["Sb", "4d", 0, 0.5, 0.25], ["Sb", "4e", 0, 0, 0.1282], ["Sb", "8h", 0.3752, 0.3752, 0], ["Sb", "8i", 0.3484, 0, 0], ["Sb", "16m", 0.2069, 0.2069, 0.3237]], "relaxed_in": "r²SCAN+rVV10", "starting_structure": "a calculated one from the Materials Project"}, "ground_state": {"method": "r²SCAN+rVV10", "program": "dft", "energy_above_hull_meV_per_atom": 11, "band_gap_eV": 0.0, "band_gap_with_spin_orbit_eV": 0.0, "magnetic_order": "none"}, "notes_on_the_results": {"notes": ["HSE06 with spin–orbit coupling wasn't run, since it would probably need more memory than a run is given here.", "The remaining notes are on the crystal's structure and ground state.", "The crystal lies 11 meV per atom above another structure of this formula, one built by analogy with a form of Ba₁₁Sb₁₀, in space group Immm.", "Spin–orbit coupling takes the ground state's density of states at the Fermi level from 0.25 to 0.19 per eV per atom."]}, "run_times": {"this_property": ["HSE06 single point with band energies (42 atoms, 4 k-points, bands at 4 k-points): 40 s on 32 vCPUs (AMD EPYC)."]}}